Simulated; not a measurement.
{"formula": "BaSrGaGeN", "space_group": "P2_1/m", "property": "Bader charges", "method": {"name": "r²SCAN+rVV10, with Bader's analysis of the density", "program": "our DFT code", "known_error": "In our tests on over 100 crystals, our DFT code's and VASP's mean charges of an element differed by 0.01 e in the median, and by about 0.3 e at most, in perchlorates, where our DFT code's match a calculation with all the electrons."}, "notes": ["A Bader charge is not an oxidation state: in a salt it's usually smaller, and in an alloy it also counts how the atoms share the space.", "Our own script averages the atoms' charges, and gives any maximum of the density on a bond between two like atoms of a non-metal or metalloid to those atoms."], "caution": "The crystal's structure or ground state is in some doubt; see the notes after the results.", "structure": {"cell": {"a": 7.057, "b": 4.111, "c": 9.007, "beta": 108.74}, "sites": [["Ba", "2e", 0.2078, 0.25, 0.4621], ["Sr", "2e", 0.1854, 0.25, 0.881], ["Ga", "2e", 0.5362, 0.25, 0.236], ["Ge", "2e", 0.6692, 0.25, 0.8103], ["N", "2e", 0.8179, 0.25, 0.3172]], "relaxed_in": "r²SCAN+rVV10", "starting_structure": "a calculated one from the Open Quantum Materials Database"}, "values": {"mean_charges_e": {"Ba": 1.3, "Sr": 1.43, "Ga": 0.31, "Ge": -1.3, "N": -1.74}, "mean_basin_volumes_Å3": {"Ba": 27.2, "Sr": 20.6, "Ga": 19.3, "Ge": 37.5, "N": 19.1}}, "ground_state": {"method": "r²SCAN+rVV10", "program": "our DFT code", "energy_above_hull_meV_per_atom": 19, "magnetic_order": "none"}, "notes_on_the_results": {"notes": ["The remaining notes are on the crystal's structure and ground state.", "In r²SCAN+rVV10, a gap as narrow as this crystal's is often half the real one, or less."]}, "run_times": {"this_property": ["Our DFT code, r²SCAN+rVV10 single point with Bader charges (10 atoms, 144 k-points): 39 s on 4 vCPUs (AMD EPYC)."]}}